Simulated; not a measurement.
{"fragment": "Mo(NH3)F4", "formula": "MoH3NF4", "face": "β-Mo₂N(001)", "about": "Part of a network of reactions for the thermal atomic layer deposition of Mo2N on itself. The slab was cut from the crystal at rev-vdW-DF2's lattice (a = 4.244, c = 7.987 Å), and is 10.3 Å thick, with its lowest 67% of atoms held and Mo and N outermost. In rev-vdW-DF2 it had the lowest surface energy of 12 endings with the film's own formula, of 8 low-index faces that aren't polar, each in its smallest cell. In rev-vdW-DF2's tests of this slab with Cl, CO and an adatom, a finer k-mesh than the energies' moved an energy of adsorption by up to 0.03 eV (1.3%), a wider cell (where the site was the same) by 0.01 eV (0.4%), and more held layers by 0.01 eV (0.6%), where the percentages are of those energies' mean size. In rev-vdW-DF2 3.5% of the bulk crystal's phonon modes are imaginary, down to 125i cm⁻¹, so it may distort, though this slab didn't. By that functional's static energies this ending would take up more N wherever the film is stable, so a lone fragment here binds to a face that would probably be partly covered. Vibrations are taken on a rigid slab, so by the reduced mass the stretch of a bond to one of its N, other than H's, can be a quarter or more too low. The film is taken to be this form of the crystal, though it may grow in another, or be amorphous.", "method": "Plane-wave PAW DFT. rev-vdW-DF2 made the structures and vibrations, from starts that learned potentials proposed, and r²SCAN+rVV10, optB88-vdW and RPBE are single points on those structures. optB88-vdW is close kin to rev-vdW-DF2, so their agreement shows little, and RPBE has no dispersion, so it binds large fragments too weakly. A star marks what is adsorbed. Each fragment is alone in its cell on a clean face, where a film that grows is crowded and rough. Energies are electronic, with no zero-point energy unless they say so. The slab is Mo72N36, with its lowest 72 atoms held, in a cell of 1.08 nm² by 27.5 Å, with a dipole correction. Its k-mesh is 2×2 shifted for structures and 3×3 shifted for energies, which are extrapolated from a Gaussian smearing of 0.2 eV. Each energy had a search for lower electronic states. rev-vdW-DF2's also tested for a magnet, and the other methods have spin only where it found one. Free molecules and solids were relaxed in rev-vdW-DF2 too, in cells and meshes of their own, and each method has one cutoff for them and the slab. Atoms count as bonded within 1.22 times the sum of their covalent radii plus 0.1 Å, and hollows of different stacking aren't told apart. Wavenumbers are with the slab held still, so by the reduced mass the stretch of a bond to one of its atoms is too low, by up to about half where that atom is much the lighter.", "search": "The learned potential PET-MAD relaxed 112 starts, which were made by docking it at random sites. It then tried 96 changes to the lowest. Another learned potential relaxed 144 more starts. DFT relaxed 2 of the proposed structures.", "known_errors": ["Against 9 binding energies of H, O and small molecules on Ru, Rh and Ir, derived from measurements, the mean absolute error was 0.33 eV (29% of the mean size) in rev-vdW-DF2, 0.49 (43%) in r²SCAN+rVV10, 0.33 (29%) in optB88-vdW and 0.29 (25%) in RPBE. In rev-vdW-DF2, all of them were too strong. RPBE's error is mostly that of NH₃ and two alkanes, which it binds too weakly or not at all. In rev-vdW-DF2, 7 differences between them of over 0.2 eV (0.61 on average) were 25% off, and 100% had the right sign. So rev-vdW-DF2 missed our pass mark (0.2 eV and 25%, with differences under 50% off and 85% right in sign). Trends between faces are barely tested. No measured case had a halogen, a precursor or a large ligand, or was on Mo or a compound.", "In all 26 whole reactions that were checked against tabulated enthalpies (of metal halides, carbonyls and RuO₄), all four methods put the way from the gaseous precursor to the film too far uphill, by a mean 1.6 to 1.9 eV a molecule (47% to 57% of the mean size). Their spread doesn't show this error, and how it's shared among the steps is unknown.", "A random 75 early fragments were searched again, about three times as hard and from another seed. In rev-vdW-DF2 that found a state over 0.1 eV lower (3% of a mean formation energy) in 6 of them, by at most 0.8 eV. The larger ones among them had had about 50 to 65 starts on PET-MAD, where later ones have 112."], "first_starts_that_became_something_else_on_PET-MAD": {"Mo(NH3)F3* + F*": 12, "Mo(NH3)F2* + 2 F*": 1}, "formation_energy_eV": {"reaction": "Mo(solid) + 4 HF(g) + NH3(g) → Mo(NH3)F4* + 2 H2(g)", "rev-vdW-DF2": -6.19, "r²SCAN+rVV10": -7.29, "optB88-vdW": -6.64, "RPBE": -4.5, "range": "2.79 eV, 45% of their mean size (1.10 eV without RPBE)", "signs": "agree"}, "in_rev-vdW-DF2": {"bonded": "Mo to 4 Mo; F to 1 Mo (×4)", "bonds_to_the_slab_Å": {"Mo1–Mo(s)": [2.76, 2.76, 2.83, 2.83], "F2–Mo(s)": [2.13], "F3–Mo(s)": [2.13], "F4–Mo(s)": [2.12], "F5–Mo(s)": [2.12]}, "own_bonds_Å": {"Mo1–F2": 2.04, "Mo1–F3": 2.04, "Mo1–F4": 2.06, "Mo1–F5": 2.06, "Mo1–N6": 2.26, "N6–H7": 1.02, "N6–H8": 1.02, "N6–H9": 1.02}, "bader_charge_e": -1.17, "bader_charges_e": {"Mo1": 1.44, "F2": -0.69, "F3": -0.69, "F4": -0.69, "F5": -0.7, "N6": -1.02, "H7": 0.39, "H8": 0.39, "H9": 0.39}, "work_function_eV": {"clean": 4.15, "with_it": 3.07}, "d_band_centre_of_the_bonded_atoms_when_clean_eV": -0.3, "moment_of_the_cell_μB": 0.97, "largest_move_of_a_slab_atom_Å": 0.09, "wavenumbers_cm-1": "70 83 84 125 129 141 180 185 206 212 311 324 325 338 353 435 464 467 467 596 602 1150 1594 1601 3349 3464 3469", "poses_and_their_eV_above_it_on_the_structures_mesh": [["Mo to 4 Mo; F to 1 Mo (×4)", 0.0], ["Mo to 4 Mo and 1 N; F to 1 Mo (×4)", 0.83]], "structure_Å": "Mo1 0.00 0.00 1.62; F2 1.44 1.43 1.86; F3 -1.44 -1.43 1.86; F4 -1.44 1.45 1.90; F5 1.44 -1.45 1.90; N6 0.01 0.00 3.88; H7 -0.92 -0.22 4.25; H8 0.30 0.91 4.24; H9 0.66 -0.71 4.22; Mo(s) -1.49 -1.48 -0.27; Mo(s) 1.49 1.48 -0.27; Mo(s) -1.46 1.47 -0.22; Mo(s) 1.45 -1.46 -0.22"}, "doubts": ["Some of these results are doubtful; see the notes after them."], "notes_on_the_results": {"doubts": ["It has a moment in r²SCAN+rVV10 that differs from rev-vdW-DF2's by over 2 μB, so that energy may include the slab's own magnetism."]}, "run_times": ["a search for a fragment's poses with the learned potential PET-MAD (117 atoms): 941 s on 16 vCPUs (Intel Xeon).", "relaxations with a learned potential, and not DFT (117 atoms): 27 s on one shared H100.", "rev-vdW-DF2 relaxation of a slab, 3 runs (108 to 117 atoms): 56 to 1,182 s each on 16 vCPUs (AMD EPYC, Intel Xeon).", "rev-vdW-DF2 single point on a slab, with a search for lower electronic states, 2 runs (108 atoms): 31 to 1,487 s each on 16 vCPUs (AMD EPYC, Intel Xeon).", "r²SCAN+rVV10 single point on a slab, with a search for lower electronic states (108 atoms): 227 s on 16 vCPUs (AMD EPYC).", "optB88-vdW single point on a slab, with a search for lower electronic states (108 atoms): 95 s on 16 vCPUs (Intel Xeon).", "RPBE single point on a slab, with a search for lower electronic states (108 atoms): 122 s on 16 vCPUs (Intel Xeon).", "rev-vdW-DF2 single point on a slab, with a search for lower electronic states (117 atoms): 444 s on 32 vCPUs (Intel Xeon).", "rev-vdW-DF2 force constants of an adsorbate by finite differences in the DFT code, 2 runs (117 atoms): 1,275 to 3,494 s each on 16 vCPUs (AMD EPYC, Intel Xeon).", "r²SCAN+rVV10 single point on a slab, with a search for lower electronic states (117 atoms): 1,533 s on 32 vCPUs (Intel Xeon).", "optB88-vdW single point on a slab, with a search for lower electronic states (117 atoms): 227 s on 32 vCPUs (AMD EPYC).", "RPBE single point on a slab, with a search for lower electronic states (117 atoms): 247 s on 32 vCPUs (AMD EPYC)."]}